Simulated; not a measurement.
{"formula": "Ag6ZnGa2", "space_group": "C2/m", "property": "optical response and colour of a metal", "method": {"name": "r²SCAN", "program": "dft", "known_error": "In our tests on 21 metals, its reflectance near 633 nm missed the measured one by 4 percentage points in the median, but by 19 to 28 in copper, TiN and AuAl₂, and in an earlier test by 38 in VN."}, "notes": ["The spectrum is that of independent particles, without local fields or spin–orbit coupling. The free electrons' damping isn't calculated, but taken as 0.1 eV. The transitions between bands are smeared by 0.1 eV, and their lifetimes, which would smooth peaks and dips, are left out.", "A reflectance is a flat surface's at normal incidence, and the colour is that of its mirror reflection in daylight. They and ε are means over polarisations. The film is free-standing and has that mean ε, and the sunlight is AM1.5G. The sphere is far smaller than the wavelength, and a value for a range is a mean over photon energy.", "r²SCAN puts the filled d bands of Ag too high, so any transitions from them begin too low, in a true metal by some tenths of an eV.", "The lowest plasmon is taken as the first energy at which ε₁ rises through zero with an ε₂ under 2, or under 5 if that zero is sharp."], "values": {"unscreened_plasma_energy_of_free_electrons_eV": 6.9, "least_unscreened_plasma_energy_over_polarisations_eV": 6.24, "polarisation_of_plasmon_and_onset": "in the direction in which the crystal conducts best", "lowest_plasmon_eV": null, "interband_onset_eV": null, "reflectance_percent": {"450 nm": 68, "550 nm": 74, "633 nm": 79, "650 nm": 79}, "permittivity_at_633_nm": {"ε1": -19, "ε2": 13}, "interband_ε2": {"0.5 eV": 126, "0.75 eV": 69, "1 eV": 41, "1.25 eV": 29, "1.5 eV": 20, "2 eV": 12, "3 eV": 7.6, "5 eV": 3.6}, "plasmonic_quality_−ε1/ε2_at_633_nm": 1.4, "colour_CIELAB": {"L*": 89, "a*": 1, "b*": 5, "C*": 5}, "sunlight_absorbed_by_an_opaque_piece_percent": 20, "daylight_through_a_10_nm_film_percent": 28, "width_of_hyperbolic_range_eV": 0.0, "absorption_of_a_small_sphere_in_water_um2_per_um3": {"400 to 700 nm": 16, "700 to 1350 nm": 2.2}, "mean_interband_ε2_from_800_to_2500_nm": 50}, "structure": {"cell": {"a": 9.757, "b": 4.598, "c": 8.178, "beta": 125.28}, "sites": [["Ag", "4i", 0.2058, 0, 0.883], ["Ag", "4i", 0.3218, 0, 0.3332], ["Ag", "4i", 0.4459, 0, 0.7824], ["Zn", "2a", 0, 0, 0], ["Ga", "4i", 0.1107, 0, 0.4485]], "relaxed_in": "r²SCAN", "starting_structure": "a calculated one from the Alexandria database"}, "ground_state": {"method": "r²SCAN", "program": "dft", "energy_above_hull_meV_per_atom": 48, "magnetic_order": "none"}, "notes_on_the_results": {"notes": ["The free electrons' plasma energy is 6.90 eV (7.3 along b, 7.1 perpendicular to the ab plane and 6.2 along a). The plasmon is given for light polarised in the direction in which the crystal conducts best. That polarisation's ε₁ first rises through zero at 8.90 eV, but with an ε₂ of 2.2 that is too damped to count as a plasmon. With such a loss a zero counts only if its width is under a fifth of its energy, and this one's width is more than that energy. That polarisation has no plasmon up to 22 eV.", "For light polarised in the direction in which the crystal conducts best, the ε₂ of the transitions between bands is already over 1 at 0.3 eV, the lowest energy that is looked at, so no onset is given.", "At 633 nm, depending on the polarisation, the reflectance runs from 76 to 82%, a contrast of 6 points.", "The absorption of a small sphere of it in water has no strong, clear peak between 0.5 and 5 eV, but rises to 126 μm² per μm³ by 5 eV. The sphere's plasmon needs ε₁ near −3.5 and a small ε₂."]}, "run_times": {"this_property": ["r²SCAN single point with independent-particle optics (9 atoms, 450 k-points, 123 bands, k·p interpolation between the k-points): 2.5 min on 4 vCPUs (AMD EPYC)."]}}